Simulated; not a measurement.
{"formula": "Sc2Nb3Ge4", "space_group": "Pnma", "property": "relaxed structure and formation energy", "method": {"name": "r²SCAN", "program": "dft", "known_error": "On alloys and other crystals with few anions or none in our tests, it missed measured formation enthalpies by 0.05 eV per atom and volumes by 1.5% on average. Its competing phases and elements may have used any of our builds. Put on one zero, their energies agreed within 0.13 meV per atom in nine of ten, but about one magnetic run in fifty ended in another state."}, "notes": ["A learned potential took the relaxation's first steps, and DFT finished it. No distortion of lower symmetry was looked for, except any that an order of spins or orbitals brings, so the crystal may be unstable against one.", "The hull is built from a list of measured and predicted phases of these elements, in the same method. Most of those were relaxed by a learned potential and then loosely by DFT, which in a few left the potential's cell as it was.", "In our tests the cohesive energies of 22 transition metals missed by 0.4 eV per atom on average, and a compound carries its elements' errors in proportion.", "The states at the Fermi level are averaged over about 0.1 eV.", "A label such as Nb1 counts that element's sites, in the structure's order.", "The formation energy is relative to hcp Sc (ferromagnetic in r²SCAN, unlike the real metal; the moments lower that metal by about 40 meV per Sc atom), bcc Nb and diamond Ge.", "Our list of phases has no other structure of this formula, so none was compared."], "values": {"formation_energy_eV_per_atom": -0.785, "energy_above_hull_meV_per_atom": 0, "cohesive_energy_eV_per_atom": 5.55, "band_gap_eV": 0.0, "states_at_fermi_level_per_eV_per_atom": 0.33, "unenhanced_sommerfeld_coefficient_mJ_per_K2_per_mol_of_atoms": 0.78, "density_g_per_cm3": 6.9, "volume_Å3_per_atom": 17.64, "magnetic_order": "none", "dimensions_of_bonding": 3, "is_polar": false, "nearest_neighbours_Å": {"Ge–Ge": 2.56, "Nb–Ge": 2.6, "Sc–Ge": 2.76}, "neighbours": {"Sc": "7 Ge at 2.76 to 2.99 Å, 4 Nb at 3.28 to 3.38 Å and 3 Sc (1 at 3.53 and 2 at 3.56 Å)", "Nb1": "6 Ge at 2.66 to 2.80 Å, 4 Nb (2 at 2.98 and 2 at 3.01 Å) and 4 Sc (2 at 3.30 and 2 at 3.37 Å)", "Nb2": "6 Ge at 2.60 to 2.78 Å, 3 Nb (1 at 2.98, 1 at 3.01 and 1 at 3.29 Å) and 2 Sc at 3.28 and 3.38 Å", "Ge1": "1 Ge at 2.56 Å, 6 Nb (2 at 2.62, 3 at 2.66 and 1 at 2.77 Å) and 2 Sc at 2.90 Å", "Ge2": "1 Ge at 2.56 Å, 4 Nb (1 at 2.69, 1 at 2.73 and 2 at 2.78 Å) and 4 Sc (2 at 2.76 and 2 at 2.92 Å)", "Ge3": "4 Nb at 2.60 to 2.80 Å, 1 Ge at 2.74 Å and 4 Sc at 2.76 to 2.99 Å"}, "lowest_mixture_of_other_formulas": [{"formula": "Nb5Ge3", "space_group": "I4/mcm", "share_of_atoms": 0.508, "formation_energy_eV_per_atom": -0.555, "structure_is_from": "Alexandria"}, {"formula": "ScGe", "space_group": "Cmcm", "share_of_atoms": 0.444, "formation_energy_eV_per_atom": -0.895, "structure_is_from": "the Materials Project"}, {"formula": "NbGe2", "space_group": "P6_222", "share_of_atoms": 0.048, "formation_energy_eV_per_atom": -0.329, "structure_is_from": "the Materials Project"}], "energy_above_that_mixture_meV_per_atom": -89}, "structure": {"cell": {"a": 6.829, "b": 13.271, "c": 7.006}, "sites": [["Sc", "8d", 0.0066, 0.0947, 0.1772], ["Nb", "4c", 0.1667, 0.25, 0.5111], ["Nb", "8d", 0.157, 0.6261, 0.3282], ["Ge", "4c", 0.0431, 0.25, 0.8884], ["Ge", "4c", 0.3072, 0.25, 0.1469], ["Ge", "8d", 0.1821, 0.0396, 0.5342]], "relaxed_in": "r²SCAN", "before_relaxation": {"source": "a calculated one from the Materials Project", "space_group": "Pnma", "cell": {"a": 6.839, "b": 13.296, "c": 7.021}, "sites": [["Sc", "8d", 0.0057, 0.0946, 0.1772], ["Nb", "4c", 0.1655, 0.25, 0.5107], ["Nb", "8d", 0.1584, 0.6257, 0.3281], ["Ge", "4c", 0.0416, 0.25, 0.8887], ["Ge", "4c", 0.3056, 0.25, 0.1469], ["Ge", "8d", 0.1813, 0.0395, 0.5342]]}}, "notes_on_the_results": {"notes": ["The relaxed crystal is itself among the listed phases, one from the Materials Project, and the Materials Project or the COD lists a sample in its space group.", "No lower state came from starting with parallel spins."]}, "run_times": {"relaxation_and_ground_state": ["The learned potential PET-MAD, first guess at the structure, which DFT may not use (36 atoms): 19 s on 4 vCPUs (Intel Xeon).", "r²SCAN single point, 5 runs (36 atoms): from 14 s (75 k-points, light settings) to 33 s (144 k-points) on 16 vCPUs (AMD EPYC), summing to 1.9 min.", "r²SCAN relaxation (36 atoms, 64 k-points, 6 steps): 37 s on 16 vCPUs (AMD EPYC).", "r²SCAN single point with band energies (36 atoms, 64 k-points, bands at 107 k-points): 64 s on 16 vCPUs (AMD EPYC).", "Together these used 59 vCPU-minutes."]}}